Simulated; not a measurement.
{"formula": "K2TcBr6", "space_group": "Fm-3m", "property": "relaxed structure and formation energy", "method": {"name": "r²SCAN+rVV10", "program": "dft"}, "notes": ["A learned potential took the relaxation's first steps, and DFT finished it. No distortion of lower symmetry was looked for, except any that an order of spins or orbitals brings, so the crystal may be unstable against one.", "The hull is built from a list of measured and predicted phases of these elements, in the same method. Most of those were relaxed by a learned potential and then loosely by DFT, which in a few left the potential's cell as it was.", "In our tests the cohesive energies of 22 transition metals missed by 0.4 eV per atom on average, and a compound carries its elements' errors in proportion.", "The density takes Tc's mass number as 98.", "The formation energy is relative to bcc K, hcp Tc and solid Br₂.", "The relaxed crystal is itself among the listed phases, one from the Materials Project.", "Technetium has no stable isotope, so this crystal is radioactive.", "Its gap is called direct or indirect in the zone of the magnetic cell, which is twice as large as the crystal's primitive cell and folds its bands.", "Without a U, the gap in r²SCAN+rVV10 of a compound with moments on an open d shell can be several times too narrow.", "r²SCAN+rVV10 can choose the wrong magnetic order, or give one to a crystal that really has none."], "values": {"formation_energy_eV_per_atom": -1.266, "energy_above_hull_meV_per_atom": 6, "cohesive_energy_eV_per_atom": 3.2, "band_gap_eV": 1.7, "gap_is_direct": true, "least_direct_gap_eV": 1.7, "density_g_per_cm3": 4.01, "volume_Å3_per_atom": 30.19, "magnetic_order": "antiferromagnetic", "kind_of_order_is_decided_in_this_method": true, "net_moment_μB_per_formula_unit": 0.0, "dimensions_of_bonding": 3, "is_polar": false, "nearest_neighbours_Å": {"Tc–Br": 2.51, "K–Br": 3.64}, "neighbours": {"K": "12 Br at 3.64 Å [KBr₁₂ cuboctahedron]", "Tc": "6 Br at 2.51 Å [TcBr₆ octahedron]", "Br": "1 Tc at 2.51 Å and 4 K at 3.64 Å"}, "lowest_mixture_of_other_formulas": [{"formula": "TcBr4", "space_group": "Pbca", "share_of_atoms": 0.556, "formation_energy_eV_per_atom": -0.566, "structure_is_from": "the Materials Project"}, {"formula": "KBr", "space_group": "Fm-3m", "share_of_atoms": 0.444, "formation_energy_eV_per_atom": -1.979, "structure_is_from": "the Materials Project"}], "energy_above_that_mixture_meV_per_atom": -72}, "structure": {"cell": {"a": 10.281}, "sites": [["K", "8c", 0.25, 0.25, 0.25], ["Tc", "4a", 0, 0, 0], ["Br", "24e", 0.2444, 0, 0]], "relaxed_in": "r²SCAN+rVV10", "before_relaxation": {"source": "a calculated one from the Materials Project", "space_group": "Fm-3m", "cell": {"a": 10.426}, "sites": [["K", "8c", 0.25, 0.25, 0.25], ["Tc", "4a", 0, 0, 0], ["Br", "24e", 0.2415, 0, 0]]}}, "notes_on_the_results": {"notes": ["The crystal lies 6 meV per atom above another structure of this formula, one built by analogy with a form of K₂TcI₆, in space group P2_1/c. That structure has a formation energy of −1.272 eV per atom and 30.2 Å³ per atom, and is listed with 18 atoms in its primitive cell. On its own mesh of k-points, that structure's gap is 1.8 eV in r²SCAN+rVV10 (a full calculation may find another magnetic order, and a gap that differs by about 1 eV)."], "on_the_method": {"known_error": "On compounds with a large volume per atom in our tests, it missed measured formation enthalpies by 0.06 eV per atom and volumes by 1.7% on average. Its competing phases and elements may have used any of our builds. Put on one zero, their energies agreed within 0.13 meV per atom in nine of ten, but about one magnetic run in fifty ended in another state."}}, "run_times": {"relaxation_and_ground_state": ["The learned potential PET-MAD, first guess at the structure, which DFT may not use (9 atoms): 14 s on 4 vCPUs (Intel Xeon).", "r²SCAN+rVV10 single point, 10 runs: from 5 s (9 atoms, 3×3×3 k-mesh, light settings) to 40 s (18 atoms, 108 k-points, spin-polarised) on 4 vCPUs, summing to 2.1 min.", "r²SCAN+rVV10 relaxation (9 atoms, 4×4×4 k-mesh, spin-polarised, 4 steps): 11 s on 4 vCPUs (AMD EPYC 9R45).", "r²SCAN+rVV10 single point with band energies, 2 runs (18 atoms, 108 k-points, spin-polarised): 39 s (bands at 19 k-points) and 82 s (bands at 30 k-points) on 4 vCPUs (Intel Xeon).", "Together these used 18 vCPU-minutes."]}}